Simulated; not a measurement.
{"formula": "CeIr3Si2", "space_group": "P6/mmm", "property": "a calculation that gave no result", "of": {"calculation": "magnetocrystalline anisotropy", "settings": {"functional": "r2SCAN", "self-consistent": false}}, "method": {"name": "magnetocrystalline anisotropy, for the crystal as relaxed in r²SCAN", "program": "dft"}, "notes": ["The remaining notes are on the crystal's structure and ground state.", "A real form can lie above another if it is made at high pressure or temperature. DFT can also misrank two forms, as r²SCAN puts rutile above anatase, and hcp Co above bcc.", "r²SCAN leaves the 4f electron of trivalent Ce at the Fermi level, which can make an insulator a metal. A partly filled 4f shell has several states in r²SCAN, and a calculation can end in one that is up to 0.1 eV per atom above the lowest.", "r²SCAN can give a metal moments that are too large, or that the real one lacks, and can choose the wrong order."], "structure": {"cell": {"a": 5.596, "c": 3.664}, "sites": [["Ce", "1a", 0, 0, 0], ["Ir", "3g", 0.5, 0, 0.5], ["Si", "2c", "1/3", "2/3", 0]], "relaxed_in": "r²SCAN", "starting_structure": "a calculated one from the Materials Project"}, "ground_state": {"method": "r²SCAN", "program": "dft", "energy_above_hull_meV_per_atom": 63, "magnetic_order": "antiferromagnetic"}, "notes_on_the_results": {"notes": ["The anisotropy is not settled, since the spins' response to spin–orbit coupling could not be solved.", "The remaining notes are on the crystal's structure and ground state.", "Another structure of this formula, a measured one (COD 1008679) in space group Imma, lies 35 meV per atom below the crystal."]}, "run_times": {"this_calculation": ["r²SCAN single point with force-theorem magnetic anisotropy, stopped by an error (24 atoms, 96 k-points, spin-polarised): 3.3 min on 16 vCPUs (AMD EPYC)."]}}